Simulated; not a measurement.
{"series": "A free film of tetragonal (P4₂/nmc) HfO2 with (101) faces, at its crystal's own lattice, with 4 × (H2O taken up) on each face of the cell", "what_changes": "the thickness", "about": "These values are gathered from the members' own records, and the series may have further members that aren't given here. A pair of members is compared in the methods that have both. The methods disagree on it if two put it in opposite orders, each by more than any stated margin, and it's otherwise too close to tell if one is within that margin. Signs are counted likewise. A percentage is null where the mean size is within the margin. Agreement between methods doesn't show that they're right.", "quantities": [{"quantity": "the mean surface energy of its two faces, against free H2O at 0 K, in J/m²", "methods_and_checks": ["Single points, in VASP unless another code is named, on r²SCAN+rVV10 structures that the learned potential PET-MAD searched, at 0 K with static nuclei. One-shot HSE06 is HSE06's energy and levels on r²SCAN+rVV10's orbitals, without self-consistency. r²SCAN+rVV10's adsorption energies of water, with no vibrations, against 10 heats measured on oxides' powders: 39% off on average (our mark is 25%), and 10 are too large in size; the changes between them are 59% off (mark 50%), and 26 of 33 go the right way. This missed our marks. r²SCAN+rVV10's adsorption energies of water and ammonia, with no vibrations, against 6 from thermal desorption off single faces of TiO2 and MgO: 24% off on average (our mark is 25%), and 5 are too large in size; the changes between them are 40% off (mark 50%), and 6 of 6 go the right way. This met our marks. r²SCAN+rVV10's surface energies with water, against 7 measured on powders: 62% off on average (our mark is 25%), and 0 are too large in size; the changes between them are 92% off (mark 50%), and 13 of 17 go the right way. This missed our marks. A search with twice the effort, from another seed, found a lower form, by over 0.02 J/m², in 3 of 34 films with an ending or moved ions that keep their phase. The largest gain was 0.09 J/m², or 8% of their mean surface energy. The records give the forms so found, but a film with no such start may have missed as much."], "members": [{"member": "2 layers", "note": "A film that we count as having left this phase is 0.05 J/m² lower in r²SCAN+rVV10.", "r²SCAN+rVV10": -0.32, "r²SCAN": -0.352, "PBEsol": -0.37, "LDA": -0.684, "one-shot HSE06": -0.211, "HSE06": -0.217}, {"member": "3 layers", "note": "A film that we count as having left this phase is 0.11 J/m² lower in r²SCAN+rVV10. Any faces with which it leaves its phase are passed over, so its faces needn't be those that it has at other thicknesses. The bare film that its change counts from is only metastable, 0.05 J/m² over one that has left the phase, in r²SCAN+rVV10.", "r²SCAN+rVV10": -0.293, "r²SCAN": -0.327, "PBEsol": -0.35, "LDA": -0.673, "one-shot HSE06": -0.185, "HSE06": -0.191}, {"member": "5 layers", "note": "A film that we count as having left this phase is 0.12 J/m² lower in r²SCAN+rVV10. Any faces with which it leaves its phase are passed over, so its faces needn't be those that it has at other thicknesses. The bare film that its change counts from is only metastable, 0.09 J/m² over one that has left the phase, in r²SCAN+rVV10. Some of its molecules are on no cation, and its levels depend on how those are turned, so they aren't compared.", "r²SCAN+rVV10": -0.321, "r²SCAN": -0.383, "PBEsol": -0.467, "LDA": -0.778, "one-shot HSE06": -0.298}, {"member": "8 layers", "note": "A film that we count as having left this phase is 0.17 J/m² lower in r²SCAN+rVV10. Any faces with which it leaves its phase are passed over, so its faces needn't be those that it has at other thicknesses.", "r²SCAN+rVV10": -0.279, "r²SCAN": -0.317, "PBEsol": -0.341, "LDA": -0.666, "one-shot HSE06": -0.175}], "agreement": {"margin": 0.02, "all methods": {"on_each_member's_sign": {"agree": 4, "disagree": 0}, "on_each_pair's_order": {"agree": 2, "disagree": 0, "too_close_to_tell": 4}}, "r²SCAN against r²SCAN+rVV10": {"on_each_member's_sign": {"agree": 4, "disagree": 0}, "on_each_pair's_order": {"agree": 4, "disagree": 0, "too_close_to_tell": 2}, "mean_difference": -0.0415, "mean_absolute_difference_as_percent_of_the_mean_size": 13.7, "mean_absolute_difference_in_changes_between_members_as_percent_of_their_mean_size": 61.4}, "PBEsol against r²SCAN+rVV10": {"on_each_member's_sign": {"agree": 4, "disagree": 0}, "on_each_pair's_order": {"agree": 3, "disagree": 0, "too_close_to_tell": 3}, "mean_difference": -0.0788, "mean_absolute_difference_as_percent_of_the_mean_size": 26.0, "mean_absolute_difference_in_changes_between_members_as_percent_of_their_mean_size": 191.5}, "LDA against r²SCAN+rVV10": {"on_each_member's_sign": {"agree": 4, "disagree": 0}, "on_each_pair's_order": {"agree": 2, "disagree": 0, "too_close_to_tell": 4}, "mean_difference": -0.397, "mean_absolute_difference_as_percent_of_the_mean_size": 130.9, "mean_absolute_difference_in_changes_between_members_as_percent_of_their_mean_size": 186.9}, "one-shot HSE06 against r²SCAN+rVV10": {"on_each_member's_sign": {"agree": 4, "disagree": 0}, "on_each_pair's_order": {"agree": 4, "disagree": 0, "too_close_to_tell": 2}, "mean_difference": 0.086, "mean_absolute_difference_as_percent_of_the_mean_size": 28.4, "mean_absolute_difference_in_changes_between_members_as_percent_of_their_mean_size": 171.2}, "HSE06 against r²SCAN+rVV10": {"on_each_member's_sign": {"agree": 2, "disagree": 0}, "on_each_pair's_order": {"agree": 1, "disagree": 0}, "mean_difference": 0.102, "mean_absolute_difference_as_percent_of_the_mean_size": 33.4, "mean_absolute_difference_in_changes_between_members_as_percent_of_their_mean_size": 3.7}}}, {"quantity": "the film's energy over the compound's usual crystal, against free H2O at 0 K, in meV per cation", "methods_and_checks": ["Single points, in VASP unless another code is named, on r²SCAN+rVV10 structures that the learned potential PET-MAD searched, at 0 K with static nuclei. One-shot HSE06 is HSE06's energy and levels on r²SCAN+rVV10's orbitals, without self-consistency. r²SCAN+rVV10's adsorption energies of water, with no vibrations, against 10 heats measured on oxides' powders: 39% off on average (our mark is 25%), and 10 are too large in size; the changes between them are 59% off (mark 50%), and 26 of 33 go the right way. This missed our marks. r²SCAN+rVV10's adsorption energies of water and ammonia, with no vibrations, against 6 from thermal desorption off single faces of TiO2 and MgO: 24% off on average (our mark is 25%), and 5 are too large in size; the changes between them are 40% off (mark 50%), and 6 of 6 go the right way. This met our marks. r²SCAN+rVV10's surface energies with water, against 7 measured on powders: 62% off on average (our mark is 25%), and 0 are too large in size; the changes between them are 92% off (mark 50%), and 13 of 17 go the right way. This missed our marks. A search with twice the effort, from another seed, found a lower form, by over 0.02 J/m², in 3 of 34 films with an ending or moved ions that keep their phase. The largest gain was 0.09 J/m², or 8% of their mean surface energy. The records give the forms so found, but a film with no such start may have missed as much."], "members": [{"member": "2 layers", "note": "A film that we count as having left this phase is 0.05 J/m² lower in r²SCAN+rVV10.", "r²SCAN+rVV10": -95.4, "r²SCAN": -97.7, "PBEsol": -123.2, "LDA": -362.3, "one-shot HSE06": 8.0, "HSE06": 3.1}, {"member": "3 layers", "note": "A film that we count as having left this phase is 0.11 J/m² lower in r²SCAN+rVV10. Any faces with which it leaves its phase are passed over, so its faces needn't be those that it has at other thicknesses. The bare film that its change counts from is only metastable, 0.05 J/m² over one that has left the phase, in r²SCAN+rVV10.", "r²SCAN+rVV10": -8.6, "r²SCAN": -4.7, "PBEsol": -27.7, "LDA": -198.5, "one-shot HSE06": 69.4, "HSE06": 65.8}, {"member": "5 layers", "note": "A film that we count as having left this phase is 0.12 J/m² lower in r²SCAN+rVV10. Any faces with which it leaves its phase are passed over, so its faces needn't be those that it has at other thicknesses. The bare film that its change counts from is only metastable, 0.09 J/m² over one that has left the phase, in r²SCAN+rVV10. Some of its molecules are on no cation, and its levels depend on how those are turned, so they aren't compared.", "r²SCAN+rVV10": 38.1, "r²SCAN": 40.7, "PBEsol": 4.5, "LDA": -102.5, "one-shot HSE06": 72.4}, {"member": "8 layers", "note": "A film that we count as having left this phase is 0.17 J/m² lower in r²SCAN+rVV10. Any faces with which it leaves its phase are passed over, so its faces needn't be those that it has at other thicknesses.", "r²SCAN+rVV10": 79.1, "r²SCAN": 92.2, "PBEsol": 75.3, "LDA": -1.6, "one-shot HSE06": 125.0}], "agreement": {"margin": 3.0, "all methods": {"on_each_member's_sign": {"agree": 0, "disagree": 3, "too_close_to_tell": 1}, "on_each_pair's_order": {"agree": 5, "disagree": 0, "too_close_to_tell": 1}}, "r²SCAN against r²SCAN+rVV10": {"on_each_member's_sign": {"agree": 4, "disagree": 0}, "on_each_pair's_order": {"agree": 6, "disagree": 0}, "mean_difference": 4.33, "mean_absolute_difference_as_percent_of_the_mean_size": 9.9, "mean_absolute_difference_in_changes_between_members_as_percent_of_their_mean_size": 8.3}, "PBEsol against r²SCAN+rVV10": {"on_each_member's_sign": {"agree": 4, "disagree": 0}, "on_each_pair's_order": {"agree": 6, "disagree": 0}, "mean_difference": -21.1, "mean_absolute_difference_as_percent_of_the_mean_size": 38.1, "mean_absolute_difference_in_changes_between_members_as_percent_of_their_mean_size": 17.2}, "LDA against r²SCAN+rVV10": {"on_each_member's_sign": {"agree": 2, "disagree": 1, "too_close_to_tell": 1}, "on_each_pair's_order": {"agree": 6, "disagree": 0}, "mean_difference": -170.0, "mean_absolute_difference_as_percent_of_the_mean_size": 306.6, "mean_absolute_difference_in_changes_between_members_as_percent_of_their_mean_size": 106.6}, "one-shot HSE06 against r²SCAN+rVV10": {"on_each_member's_sign": {"agree": 2, "disagree": 2}, "on_each_pair's_order": {"agree": 5, "disagree": 0, "too_close_to_tell": 1}, "mean_difference": 65.4, "mean_absolute_difference_as_percent_of_the_mean_size": 118.3, "mean_absolute_difference_in_changes_between_members_as_percent_of_their_mean_size": 42.0}, "HSE06 against r²SCAN+rVV10": {"on_each_member's_sign": {"agree": 0, "disagree": 2}, "on_each_pair's_order": {"agree": 1, "disagree": 0}, "mean_difference": 86.4, "mean_absolute_difference_as_percent_of_the_mean_size": 166.2, "mean_absolute_difference_in_changes_between_members_as_percent_of_their_mean_size": 27.8}}}, {"quantity": "the film's gap, in eV", "methods_and_checks": ["Single points, in VASP unless another code is named, on r²SCAN+rVV10 structures that the learned potential PET-MAD searched, at 0 K with static nuclei. One-shot HSE06 is HSE06's energy and levels on r²SCAN+rVV10's orbitals, without self-consistency. The crystals' ionisation energies in HSE06, one-shot or self-consistent, against 9 from photoemission on oxides and GaN: 7% off on average (our mark is 10%), and 3 are too large in size; the changes between them are 71% off (mark 50%), and 24 of 27 go the right way. This missed our marks. A search with twice the effort, from another seed, found a lower form, by over 0.02 J/m², in 3 of 34 films with an ending or moved ions that keep their phase. The largest gain was 0.09 J/m², or 8% of their mean surface energy. The records give the forms so found, but a film with no such start may have missed as much. With hydrogen on the faces, the levels depend on which of several nearly tied arrangements is lowest. In 33 of our first 94 watered films with several forms, those within 0.1 eV of each other differed by over 0.5 eV in the vacuum's step, and by up to 1.9 eV, or 30% of an ionisation energy. One-shot gaps are wider than self-consistent ones by 10% in TiO2, 32% in CeO2, and within 5% of them in our other compounds that had both."], "members": [{"member": "2 layers", "note": "A film that we count as having left this phase is 0.05 J/m² lower in r²SCAN+rVV10.", "r²SCAN+rVV10": 4.91, "one-shot HSE06": 5.69, "HSE06": 5.64}, {"member": "3 layers", "note": "A film that we count as having left this phase is 0.11 J/m² lower in r²SCAN+rVV10. Any faces with which it leaves its phase are passed over, so its faces needn't be those that it has at other thicknesses. The bare film that its change counts from is only metastable, 0.05 J/m² over one that has left the phase, in r²SCAN+rVV10.", "r²SCAN+rVV10": 4.78, "one-shot HSE06": 5.56, "HSE06": 5.5}, {"member": "5 layers", "note": "A film that we count as having left this phase is 0.12 J/m² lower in r²SCAN+rVV10. Any faces with which it leaves its phase are passed over, so its faces needn't be those that it has at other thicknesses. The bare film that its change counts from is only metastable, 0.09 J/m² over one that has left the phase, in r²SCAN+rVV10. Some of its molecules are on no cation, and its levels depend on how those are turned, so they aren't compared."}, {"member": "8 layers", "note": "A film that we count as having left this phase is 0.17 J/m² lower in r²SCAN+rVV10. Any faces with which it leaves its phase are passed over, so its faces needn't be those that it has at other thicknesses.", "r²SCAN+rVV10": 4.7, "one-shot HSE06": 5.47}], "agreement": {"margin": 0.05, "all methods": {"on_each_member's_sign": {"agree": 3, "disagree": 0}, "on_each_pair's_order": {"agree": 3, "disagree": 0}}, "one-shot HSE06 against r²SCAN+rVV10": {"on_each_member's_sign": {"agree": 3, "disagree": 0}, "on_each_pair's_order": {"agree": 3, "disagree": 0}, "mean_difference": 0.777, "mean_absolute_difference_as_percent_of_the_mean_size": 16.2, "mean_absolute_difference_in_changes_between_members_as_percent_of_their_mean_size": 4.8}, "HSE06 against r²SCAN+rVV10": {"on_each_member's_sign": {"agree": 2, "disagree": 0}, "on_each_pair's_order": {"agree": 1, "disagree": 0}, "mean_difference": 0.725, "mean_absolute_difference_as_percent_of_the_mean_size": 15.0, "mean_absolute_difference_in_changes_between_members_as_percent_of_their_mean_size": 7.7}}}, {"quantity": "the crystal's ionisation energy through the film's faces, as their mean, in eV", "methods_and_checks": ["Single points, in VASP unless another code is named, on r²SCAN+rVV10 structures that the learned potential PET-MAD searched, at 0 K with static nuclei. One-shot HSE06 is HSE06's energy and levels on r²SCAN+rVV10's orbitals, without self-consistency. The crystals' ionisation energies in HSE06, one-shot or self-consistent, against 9 from photoemission on oxides and GaN: 7% off on average (our mark is 10%), and 3 are too large in size; the changes between them are 71% off (mark 50%), and 24 of 27 go the right way. This missed our marks. A search with twice the effort, from another seed, found a lower form, by over 0.02 J/m², in 3 of 34 films with an ending or moved ions that keep their phase. The largest gain was 0.09 J/m², or 8% of their mean surface energy. The records give the forms so found, but a film with no such start may have missed as much. With hydrogen on the faces, the levels depend on which of several nearly tied arrangements is lowest. In 33 of our first 94 watered films with several forms, those within 0.1 eV of each other differed by over 0.5 eV in the vacuum's step, and by up to 1.9 eV, or 30% of an ionisation energy. One-shot gaps are wider than self-consistent ones by 10% in TiO2, 32% in CeO2, and within 5% of them in our other compounds that had both."], "members": [{"member": "2 layers", "note": "A film that we count as having left this phase is 0.05 J/m² lower in r²SCAN+rVV10.", "r²SCAN+rVV10": 5.88, "one-shot HSE06": 6.59, "HSE06": 6.6}, {"member": "3 layers", "note": "A film that we count as having left this phase is 0.11 J/m² lower in r²SCAN+rVV10. Any faces with which it leaves its phase are passed over, so its faces needn't be those that it has at other thicknesses. The bare film that its change counts from is only metastable, 0.05 J/m² over one that has left the phase, in r²SCAN+rVV10.", "r²SCAN+rVV10": 5.74, "one-shot HSE06": 6.45, "HSE06": 6.44}, {"member": "5 layers", "note": "A film that we count as having left this phase is 0.12 J/m² lower in r²SCAN+rVV10. Any faces with which it leaves its phase are passed over, so its faces needn't be those that it has at other thicknesses. The bare film that its change counts from is only metastable, 0.09 J/m² over one that has left the phase, in r²SCAN+rVV10. Some of its molecules are on no cation, and its levels depend on how those are turned, so they aren't compared."}, {"member": "8 layers", "note": "A film that we count as having left this phase is 0.17 J/m² lower in r²SCAN+rVV10. Any faces with which it leaves its phase are passed over, so its faces needn't be those that it has at other thicknesses.", "r²SCAN+rVV10": 5.69, "one-shot HSE06": 6.4}], "agreement": {"margin": 0.05, "all methods": {"on_each_member's_sign": {"agree": 3, "disagree": 0}, "on_each_pair's_order": {"agree": 2, "disagree": 0, "too_close_to_tell": 1}}, "one-shot HSE06 against r²SCAN+rVV10": {"on_each_member's_sign": {"agree": 3, "disagree": 0}, "on_each_pair's_order": {"agree": 2, "disagree": 0, "too_close_to_tell": 1}, "mean_difference": 0.71, "mean_absolute_difference_as_percent_of_the_mean_size": 12.3, "mean_absolute_difference_in_changes_between_members_as_percent_of_their_mean_size": 0.0}, "HSE06 against r²SCAN+rVV10": {"on_each_member's_sign": {"agree": 2, "disagree": 0}, "on_each_pair's_order": {"agree": 1, "disagree": 0}, "mean_difference": 0.71, "mean_absolute_difference_as_percent_of_the_mean_size": 12.2, "mean_absolute_difference_in_changes_between_members_as_percent_of_their_mean_size": 14.3}}}, {"quantity": "the energy of the change from the bare film, against free H2O at 0 K, in eV for each (H2O taken up)", "methods_and_checks": ["Single points, in VASP unless another code is named, on r²SCAN+rVV10 structures that the learned potential PET-MAD searched, at 0 K with static nuclei. One-shot HSE06 is HSE06's energy and levels on r²SCAN+rVV10's orbitals, without self-consistency. r²SCAN+rVV10's adsorption energies of water, with no vibrations, against 10 heats measured on oxides' powders: 39% off on average (our mark is 25%), and 10 are too large in size; the changes between them are 59% off (mark 50%), and 26 of 33 go the right way. This missed our marks. r²SCAN+rVV10's adsorption energies of water and ammonia, with no vibrations, against 6 from thermal desorption off single faces of TiO2 and MgO: 24% off on average (our mark is 25%), and 5 are too large in size; the changes between them are 40% off (mark 50%), and 6 of 6 go the right way. This met our marks. r²SCAN+rVV10's surface energies with water, against 7 measured on powders: 62% off on average (our mark is 25%), and 0 are too large in size; the changes between them are 92% off (mark 50%), and 13 of 17 go the right way. This missed our marks. A search with twice the effort, from another seed, found a lower form, by over 0.02 J/m², in 3 of 34 films with an ending or moved ions that keep their phase. The largest gain was 0.09 J/m², or 8% of their mean surface energy. The records give the forms so found, but a film with no such start may have missed as much."], "members": [{"member": "2 layers", "note": "A film that we count as having left this phase is 0.05 J/m² lower in r²SCAN+rVV10.", "r²SCAN+rVV10": -1.254, "r²SCAN": -1.116, "PBEsol": -1.08, "LDA": -1.463, "one-shot HSE06": -0.943, "HSE06": -0.945}, {"member": "3 layers", "note": "A film that we count as having left this phase is 0.11 J/m² lower in r²SCAN+rVV10. Any faces with which it leaves its phase are passed over, so its faces needn't be those that it has at other thicknesses. The bare film that its change counts from is only metastable, 0.05 J/m² over one that has left the phase, in r²SCAN+rVV10.", "r²SCAN+rVV10": -1.281, "r²SCAN": -1.139, "PBEsol": -1.103, "LDA": -1.494, "one-shot HSE06": -0.961, "HSE06": -0.964}, {"member": "5 layers", "note": "A film that we count as having left this phase is 0.12 J/m² lower in r²SCAN+rVV10. Any faces with which it leaves its phase are passed over, so its faces needn't be those that it has at other thicknesses. The bare film that its change counts from is only metastable, 0.09 J/m² over one that has left the phase, in r²SCAN+rVV10. Some of its molecules are on no cation, and its levels depend on how those are turned, so they aren't compared.", "r²SCAN+rVV10": -1.31, "r²SCAN": -1.185, "PBEsol": -1.192, "LDA": -1.573, "one-shot HSE06": -1.047}, {"member": "8 layers", "note": "A film that we count as having left this phase is 0.17 J/m² lower in r²SCAN+rVV10. Any faces with which it leaves its phase are passed over, so its faces needn't be those that it has at other thicknesses.", "r²SCAN+rVV10": -1.282, "r²SCAN": -1.14, "PBEsol": -1.104, "LDA": -1.491, "one-shot HSE06": -0.96}], "agreement": {"margin": 0.03, "all methods": {"on_each_member's_sign": {"agree": 4, "disagree": 0}, "on_each_pair's_order": {"agree": 1, "disagree": 0, "too_close_to_tell": 5}}, "r²SCAN against r²SCAN+rVV10": {"on_each_member's_sign": {"agree": 4, "disagree": 0}, "on_each_pair's_order": {"agree": 1, "disagree": 0, "too_close_to_tell": 5}, "mean_difference": 0.137, "mean_absolute_difference_as_percent_of_the_mean_size": 10.7, "mean_absolute_difference_in_changes_between_members_as_percent_of_their_mean_size": null}, "PBEsol against r²SCAN+rVV10": {"on_each_member's_sign": {"agree": 4, "disagree": 0}, "on_each_pair's_order": {"agree": 1, "disagree": 0, "too_close_to_tell": 5}, "mean_difference": 0.162, "mean_absolute_difference_as_percent_of_the_mean_size": 12.6, "mean_absolute_difference_in_changes_between_members_as_percent_of_their_mean_size": null}, "LDA against r²SCAN+rVV10": {"on_each_member's_sign": {"agree": 4, "disagree": 0}, "on_each_pair's_order": {"agree": 1, "disagree": 0, "too_close_to_tell": 5}, "mean_difference": -0.224, "mean_absolute_difference_as_percent_of_the_mean_size": 17.4, "mean_absolute_difference_in_changes_between_members_as_percent_of_their_mean_size": null}, "one-shot HSE06 against r²SCAN+rVV10": {"on_each_member's_sign": {"agree": 4, "disagree": 0}, "on_each_pair's_order": {"agree": 1, "disagree": 0, "too_close_to_tell": 5}, "mean_difference": 0.304, "mean_absolute_difference_as_percent_of_the_mean_size": 23.7, "mean_absolute_difference_in_changes_between_members_as_percent_of_their_mean_size": null}, "HSE06 against r²SCAN+rVV10": {"on_each_member's_sign": {"agree": 2, "disagree": 0}, "on_each_pair's_order": {"agree": 0, "disagree": 0, "too_close_to_tell": 1}, "mean_difference": 0.313, "mean_absolute_difference_as_percent_of_the_mean_size": 24.7, "mean_absolute_difference_in_changes_between_members_as_percent_of_their_mean_size": null}}}, {"quantity": "the mean surface stress, in N/m", "methods_and_checks": ["Single points, in VASP unless another code is named, on r²SCAN+rVV10 structures that the learned potential PET-MAD searched, at 0 K with static nuclei. One-shot HSE06 is HSE06's energy and levels on r²SCAN+rVV10's orbitals, without self-consistency. It hasn't been checked against measurements. A search with twice the effort, from another seed, found a lower form, by over 0.02 J/m², in 3 of 34 films with an ending or moved ions that keep their phase. The largest gain was 0.09 J/m², or 8% of their mean surface energy. The records give the forms so found, but a film with no such start may have missed as much."], "members": [{"member": "2 layers", "note": "A film that we count as having left this phase is 0.05 J/m² lower in r²SCAN+rVV10.", "r²SCAN+rVV10": 0.18}, {"member": "3 layers", "note": "A film that we count as having left this phase is 0.11 J/m² lower in r²SCAN+rVV10. Any faces with which it leaves its phase are passed over, so its faces needn't be those that it has at other thicknesses. The bare film that its change counts from is only metastable, 0.05 J/m² over one that has left the phase, in r²SCAN+rVV10.", "r²SCAN+rVV10": -0.15}, {"member": "5 layers", "note": "A film that we count as having left this phase is 0.12 J/m² lower in r²SCAN+rVV10. Any faces with which it leaves its phase are passed over, so its faces needn't be those that it has at other thicknesses. The bare film that its change counts from is only metastable, 0.09 J/m² over one that has left the phase, in r²SCAN+rVV10. Some of its molecules are on no cation, and its levels depend on how those are turned, so they aren't compared.", "r²SCAN+rVV10": -1.66}, {"member": "8 layers", "note": "A film that we count as having left this phase is 0.17 J/m² lower in r²SCAN+rVV10. Any faces with which it leaves its phase are passed over, so its faces needn't be those that it has at other thicknesses.", "r²SCAN+rVV10": -0.14}]}]}